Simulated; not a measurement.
{"series": "Loss of OH from Ta(OH)ₙ as a radical, in the gas", "what_changes": "the number of ligands, n", "about": "These values are gathered from the members' own records, and the series may have further members that aren't given here. A pair of members is compared in the methods that have both. The methods disagree on it if two put it in opposite orders, each by more than any stated margin, and it's otherwise too close to tell if one is within that margin. Signs are counted likewise. A percentage is null where the mean size is within the margin. Agreement between methods doesn't show that they're right.", "quantities": [{"quantity": "the reaction's enthalpy at 298 K, in kJ/mol", "methods_and_checks": ["Single points, in Gaussian bases, on PBE0-D3(BJ) structures, with shared vibrational and spin–orbit terms. CCSD(T) is in a triple-zeta basis, with MP2's correction to quadruple zeta. A member may never have been made. The check that follows covers only the members that are marked as within it. On 30 measured transition metals' bond enthalpies (nearly all to F, Cl or methyl, and none of them to Zr or Hf), ωB97M-V is off by a mean of 18 kJ/mol (4.8%), and passes the marks that were set beforehand."], "members": [{"member": "Ta(OH)5", "ωB97M-V": 465.9, "PBE0-D3(BJ)": 456.5, "r²SCAN-D4": 466.2, "ωB97M(2)": 475.1, "CCSD(T)": 477.5}, {"member": "Ta(OH)4", "ωB97M-V": 425.9, "PBE0-D3(BJ)": 433.0, "r²SCAN-D4": 449.8, "ωB97M(2)": 427.8, "CCSD(T)": 423.4}, {"member": "Ta(OH)3", "note": "In ωB97M-V, Ta(OH)2 is a mixture of spins (⟨S²⟩ is 0.87, against 0.75 for a pure doublet), and its energy isn't corrected for that. The methods disagree on the spin of Ta(OH)2: the quartet is lower in PBE0-D3(BJ) and r²SCAN-D4. Every value is for the doublet.", "ωB97M-V": 509.1, "PBE0-D3(BJ)": 505.3, "r²SCAN-D4": 502.2, "ωB97M(2)": 520.1, "CCSD(T)": 517.5}, {"member": "Ta(OH)2", "note": "In ωB97M-V, Ta(OH)2 is a mixture of spins (⟨S²⟩ is 0.87, against 0.75 for a pure doublet), and its energy isn't corrected for that. The methods disagree on the spin of Ta(OH)2: the quartet is lower in PBE0-D3(BJ) and r²SCAN-D4. Every value is for the doublet. Ta(OH) has a degenerate ground state, whose spin–orbit lowering (about 10 kJ/mol to first order) is treated only roughly, and may be missed in part or wholly. Every method shares that error. CCSD(T) is unsure for Ta(OH), whose T1 diagnostic is 0.043. The DFT code warned of Ta(OH) in CCSD(T) (reference not lowest), so that method's value is less sure.", "ωB97M-V": 557.9, "PBE0-D3(BJ)": 552.5, "r²SCAN-D4": 579.5, "ωB97M(2)": 568.4, "CCSD(T)": 557.6}, {"member": "Ta(OH)", "note": "Ta(OH) has a degenerate ground state, whose spin–orbit lowering (about 10 kJ/mol to first order) is treated only roughly, and may be missed in part or wholly. Every method shares that error. Ta has a degenerate ground state, whose spin–orbit lowering (about 47 kJ/mol to first order) is treated only roughly, and may be missed in part or wholly. Every method shares that error. CCSD(T) is unsure for Ta(OH), whose T1 diagnostic is 0.043. The DFT code warned of Ta(OH) in CCSD(T) (reference not lowest), so that method's value is less sure.", "ωB97M-V": 446.4, "PBE0-D3(BJ)": 450.0, "r²SCAN-D4": 453.8, "ωB97M(2)": 459.0, "CCSD(T)": 459.2}], "agreement": {"margin": 4.0, "all methods": {"on_each_member's_sign": {"agree": 5, "disagree": 0}, "on_each_pair's_order": {"agree": 9, "disagree": 0, "too_close_to_tell": 1}}, "PBE0-D3(BJ) against ωB97M-V": {"on_each_member's_sign": {"agree": 5, "disagree": 0}, "on_each_pair's_order": {"agree": 10, "disagree": 0}, "mean_difference": -1.58, "mean_absolute_difference_as_percent_of_the_mean_size": 1.2, "mean_absolute_difference_in_changes_between_members_as_percent_of_their_mean_size": 12.9}, "r²SCAN-D4 against ωB97M-V": {"on_each_member's_sign": {"agree": 5, "disagree": 0}, "on_each_pair's_order": {"agree": 9, "disagree": 0, "too_close_to_tell": 1}, "mean_difference": 9.26, "mean_absolute_difference_as_percent_of_the_mean_size": 2.5, "mean_absolute_difference_in_changes_between_members_as_percent_of_their_mean_size": 25.4}, "ωB97M(2) against ωB97M-V": {"on_each_member's_sign": {"agree": 5, "disagree": 0}, "on_each_pair's_order": {"agree": 10, "disagree": 0}, "mean_difference": 9.04, "mean_absolute_difference_as_percent_of_the_mean_size": 1.9, "mean_absolute_difference_in_changes_between_members_as_percent_of_their_mean_size": 7.1}, "CCSD(T) against ωB97M-V": {"on_each_member's_sign": {"agree": 5, "disagree": 0}, "on_each_pair's_order": {"agree": 10, "disagree": 0}, "mean_difference": 6.0, "mean_absolute_difference_as_percent_of_the_mean_size": 1.5, "mean_absolute_difference_in_changes_between_members_as_percent_of_their_mean_size": 13.0}}}, {"quantity": "the length of the bond that breaks, in Å", "methods_and_checks": ["Relaxed in PBE0-D3(BJ), in the DFT code. On 33 measured gas-phase bond lengths, PBE0-D3(BJ) is off by a mean of 0.009 Å (0.5%), and passes the marks that were set beforehand."], "members": [{"member": "Ta(OH)5", "PBE0-D3(BJ)": 1.938}, {"member": "Ta(OH)4", "PBE0-D3(BJ)": 1.904}, {"member": "Ta(OH)3", "PBE0-D3(BJ)": 1.855}, {"member": "Ta(OH)2", "PBE0-D3(BJ)": 1.864}, {"member": "Ta(OH)", "PBE0-D3(BJ)": 1.808}]}]}